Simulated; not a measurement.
{"formula": "ThAl2", "space_group": "Fd-3m", "property": "electric field gradients and quadrupole couplings", "method": {"name": "r²SCAN", "program": "dft", "known_error": "In our tests on 74 crystals, 83 quadrupole couplings of various elements lay typically 10% from the measured ones, and within 25% four times in five, though small ones can be far off."}, "notes": ["The gradients are for atoms at rest. Vzz is the tensor's principal value of largest size. A coupling is the size of eQVzz/h, for the isotope's tabulated quadrupole moment Q (Stone, IAEA, INDC(NDS)-0833, 2021).", "Spin–orbit coupling is left out, which can move the gradients at and beside Th. In our tests it moved some heavy elements' by next to nothing, and Bi's in Bi₂Se₃ by over half.", "The remaining notes are on the crystal's structure and ground state.", "A real form can lie above another if it is made at high pressure or temperature. DFT can also misrank two forms, as r²SCAN puts rutile above anatase, and hcp Co above bcc."], "caution": "The crystal's structure or ground state is in some doubt; see the notes after the results.", "values": {"sites": {"Th": {"Vzz_1e21_V_per_m2": 0.0}, "Al": {"Vzz_1e21_V_per_m2": 1.41, "asymmetry": 0.0, "Vzz_axis": "along ⟨111⟩", "isotope": "27Al", "quadrupole_coupling_size_MHz": 4.99, "highest_NQR_line_MHz": 1.5}}}, "structure": {"origin_choice": 2, "cell": {"a": 8.036}, "sites": [["Th", "8a", 0.125, 0.125, 0.125], ["Al", "16d", 0.5, 0.5, 0.5]], "relaxed_in": "r²SCAN", "starting_structure": "a calculated one from the Materials Project"}, "ground_state": {"method": "r²SCAN", "program": "dft", "energy_above_hull_meV_per_atom": 58, "magnetic_order": "none"}, "notes_on_the_results": {"notes": ["Among the atoms of Al, Vzz lies along 4 different directions.", "By Löwdin's projections, Al's p orbital along the axis of Vzz holds 0.65 electrons, and the two across it 0.76 each on average. These counts move charge from anions to cations, so they compare only between sites with like neighbours, and to about 0.03 electron. In our tests an imbalance of under 0.2 electron followed the gradient poorly.", "The remaining notes are on the crystal's structure and ground state.", "The crystal lies 58 meV per atom above another structure of this formula, a measured one (COD 2310353) in space group P6/mmm."]}, "run_times": {"this_property": ["r²SCAN single point with electric field gradients, 2 runs (6 atoms): 7 s (11×11×11 k-mesh) and 9 s (15×15×15 k-mesh) on 4 vCPUs (AMD EPYC).", "r²SCAN single point (6 atoms, 9×9×9 k-mesh): 5 s on 4 vCPUs (AMD EPYC).", "Together these used 84 vCPU-seconds."]}}